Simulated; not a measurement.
{"formula": "Ca3Ga3TaSi2O14", "space_group": "P321", "property": "quasiparticle band gap", "method": {"name": "G₀W₀ from r²SCAN, without phonons or spin–orbit coupling, but for the values that name the coupling", "program": "dft", "known_error": "In our tests on 47 oxides of early transition metals, G₀W₀ from r²SCAN was nearly always too wide: by 0.3 eV on average against ten band gaps, and by 1.2 against 37 edges of absorption. With Ti, V or Cr that is probably partly because our basis is incomplete."}, "notes": ["For the gap with spin–orbit coupling, each band edge is moved as the coupling moves it in r²SCAN.", "Excitons absorb light below this gap: by some tens of meV in a covalent semiconductor, by up to several tenths of an eV in an oxide, and by 1 to 4 eV where molecular ions or separate groups, such as NO₂⁻ or VO₄³⁻, hold them.", "The DFT code gives the quasiparticle levels, and our own scripts extrapolate them in plane waves and k-points and interpolate them onto a denser mesh of k-points.", "Coordinates of k are in the reciprocal axes of the conventional cell."], "caution": "Some of these results are doubtful; see the notes after them.", "structure": {"cell": {"a": 8.105, "c": 4.978}, "sites": [["Ca", "3e", 0.4235, 0, 0], ["Ga", "3f", 0.7448, 0, 0.5], ["Ta", "1a", 0, 0, 0], ["Si", "2d", "1/3", "2/3", 0.5511], ["O", "2d", "1/3", "2/3", 0.2304], ["O", "6g", 0.0846, 0.2252, 0.2361], ["O", "6g", 0.1554, 0.679, 0.6903]], "relaxed_in": "r²SCAN", "starting_structure": "a measured one from the Crystallography Open Database"}, "values": {"band_gap_eV": 6.83, "gap_type": "indirect, but nearly direct", "valence_top_at": "K", "conduction_bottom_at": "Γ", "least_direct_gap_eV": 6.88, "least_direct_gap_at": "Γ", "numerical_error_eV": 0.08, "quasiparticle_weight_at_valence_top": 0.78, "quasiparticle_weight_at_conduction_bottom": 0.83, "gap_between_the_same_states_in_r²SCAN_eV": 4.8, "gap_between_the_same_states_with_bare_exchange_eV": 15.0, "band_gap_with_spin_orbit_eV": 6.81, "least_direct_gap_with_spin_orbit_eV": 6.86}, "ground_state": {"method": "r²SCAN", "program": "dft", "energy_above_hull_meV_per_atom": 4, "band_gap_eV": 4.76, "band_gap_with_spin_orbit_eV": 4.74, "magnetic_order": "none"}, "notes_on_the_results": {"notes": ["Those differ slightly, which adds to the error of any difference between the runs, and can by itself fail a check.", "Other k-points, in another valley or along a flat band, lie so near an edge in energy that whether the gap is direct is too close to tell. Taken at face value, the valence band is 0.02 eV lower at M than at K.", "In r²SCAN the valence-band top lies elsewhere, at a point near k = (0, 0, 0.33). G₀W₀ puts the band there 0.09 eV below its own top.", "On 18 k-points, with the screening and the empty bands cut off at 100 eV, G₀W₀'s gap is an unconverged 6.50 eV. Extrapolating the mesh, from 9 and 18 points, changes that by −0.02 eV. Extrapolating the basis, by runs with harder PAW files and cutoffs of up to 260 eV on a coarser mesh, and by a remainder that is fitted to higher cutoffs in small cells, changes it by +0.35 eV. The numerical error is about ±0.08 eV, mostly from the basis.", "Spin–orbit coupling changes r²SCAN's gap by under 0.02 eV."]}, "run_times": {"this_property": ["G₀W₀@r²SCAN quasiparticle energies with their ground state, 2 runs (23 atoms, 730 bands, 100 eV screening cutoff): 21 s (2 k-points) and 40 s (9 k-points) on 4 vCPUs (AMD EPYC).", "G₀W₀@r²SCAN quasiparticle energies with their ground state (23 atoms, 18 k-points, 730 bands, 100 eV screening cutoff): 20 s on 16 vCPUs (AMD EPYC).", "G₀W₀@r²SCAN quasiparticle energies with their ground state (23 atoms, 2 k-points, 798 bands, 105 eV screening cutoff): 4.5 min on 4 vCPUs (AMD EPYC).", "G₀W₀@r²SCAN quasiparticle energies with their ground state, 2 runs (23 atoms, 2 k-points): 2.4 min (1,469 bands, 165 eV screening cutoff) and 9.3 min (2,802 bands, 260 eV screening cutoff) on 16 vCPUs (AMD EPYC).", "r²SCAN single point with band energies (23 atoms, 36 k-points, bands at 5 k-points): 16 s on 4 vCPUs (AMD EPYC).", "r²SCAN+SOC single point with band energies (23 atoms, 36 k-points, with a search for the band edges over many further k-points): 29 s on 16 vCPUs (AMD EPYC).", "r²SCAN single point with band energies (23 atoms, 36 k-points, bands at 1 k-point): 11 s on 4 vCPUs (AMD EPYC).", "Together these used 3.7 vCPU-hours."]}}